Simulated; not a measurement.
{"material": "VRh₃ on 4H-SiC(0001)", "family": "contacts to silicon carbide", "design": {"semiconductor": "4H-SiC", "face": "(0001)", "contact": "VRh3"}, "name": "VRh₃ on 4H-SiC(0001)", "semiconductor": "4H-SiC", "semiconductor_face": "(0001)", "contact": "VRh3", "contact_structure": "relaxed from COD 1523066", "contact_space_group": "Pm-3m", "spin": "none, so any magnetic order is left out", "terminating_element": null, "segregated_element": null, "method": "Periodic cells of alternating semiconductor and contact, each with two interfaces and its own orientation of the contact, which takes the strain. The learned potential PET-MAD chose each cell's endings and arrangement. Our DFT code then relaxed all but the semiconductor's middle in r²SCAN (PAW, 480 eV). A barrier joins r²SCAN's Fermi level to the bulk's HSE06 band edges through the electrostatic potential in that middle, with spin–orbit coupling in the valence edge. It is the named face's, and the interface energy is the mean of that face's and the opposite one's. The interface energy is against the bulk semiconductor and the strained contact, whose strain energy is the learned potential's, at the chemical potentials given, which are in the middle of any range that is left free, and against the pure element for any added atoms. That with no reservoir has each cell at the potentials that favour it least, of those that the two crystals allow. A relaxation has settled once its forces are under 0.12 eV/Å and the next step promises under 0.03 eV, or once they are under 0.35 eV/Å and two steps have gained under 0.03 eV.", "check_against_measurements": {"summary": "This method failed its comparison with measurements on such contacts. Against 8 published barriers of cleanly laid or reacted contacts on bare 6H-SiC, it was 0.39 eV off (root mean square), and 0.18 eV too high on average. Seven more, on oxygen-covered 3C-SiC, were 0.71 eV too low. Over all 15, the difference between two contacts was 0.51 eV off, which is worse than the 0.41 eV of predicting none, and had the right sign in only 12 of 23 pairs that differ by 0.2 eV or more. Most compounds, and interface energies, are unchecked. The calculated gaps are 0.11 to 0.14 eV under the measured ones in Hara's thesis (Kyoto University). So these values are this method's, and aren't known to be a real contact's.", "properties": {}}, "notes": ["with one cell, the barrier is that of the arrangement found, and another search could give a different one", "on this polar face the barrier is rough, as the potential's slope in the semiconductor's middle is followed in a straight line to the face", "every interface is clean and at 0 K; the search lets the outer 3 to 4 Å of each crystal mix, which for a reactive metal can take up most or all of the contact, as that may be only 11 Å thick", "the search is short and can miss the lowest arrangement, and the barriers have no image lowering or band bending", "the k-mesh is shifted to leave out the zone's centre, so states at a band's very edge aren't sampled; a negative barrier means that the Fermi level lies in the band, and its size is rough", "VASP supplied the band edges' small steps from the k-mesh to the true extrema, and the spin–orbit shift", "the search could add or remove outer atoms, so the element that meets the contact needn't be the one that usually ends this face"], "electron_barrier_eV": 1.27, "hole_barrier_eV": 1.86, "hse06_band_gap_eV": 3.14, "interface_energy_J_per_m2": 0.48, "interface_energy_with_no_reservoir_J_per_m2": 1.24, "values_are": "means over the cells", "cells_without_a_result": 0, "barrier_standard_error_eV": 0.27, "barrier_standard_error_is": "from the 0.27 eV by which such a contact's cells usually scatter", "chemical_potentials_against_the_elements_eV": {"Si": -0.36, "C": -0.36, "V": -0.83, "Rh": -0.28}, "cells": [{"contact_face": "(111)", "contact_strains_percent": [-0.2, -0.2], "area_angstrom2": 24.6, "formula": "C24Rh20Si29V6", "electron_barrier_eV": 1.27, "hole_barrier_eV": 1.86, "interface_energy_J_per_m2": 0.48, "rough_electron_barrier_at_the_opposite_face_eV": 1.2, "k_mesh": [6, 6, 1], "largest_force_eV_per_angstrom": 0.045, "relaxation_settled": true, "thickest_mixed_layer_angstrom": 0.8, "contact_atoms": 26, "contact_atoms_over_3.6_angstrom_from_the_semiconductors": 12, "structure_from_the_learned_potential": {"lattice_angstrom": [[0.0, 5.327, 0.0], [-4.614, -2.664, 0.0], [1.714, 2.249, 37.324]], "species": ["V", "Rh", "Rh", "Rh", "Si", "Rh", "Rh", "Rh", "Si", "Si", "Si", "C", "C", "C", "Si", "Si", "Si", "C", "C", "C", "Si", "Si", "Si", "C", "C", "C", "Si", "Si", "Si", "C", "C", "C", "Si", "Si", "Si", "C", "C", "C", "Si", "Si", "Si", "C", "C", "C", "Si", "Si", "Si", "C", "C", "C", "Si", "Si", "Si", "C", "C", "C", "Si", "Si", "Si", "V", "Rh", "Rh", "Si", "Rh", "Rh", "Rh", "V", "V", "Rh", "Rh", "Rh", "V", "Rh", "Rh", "Rh", "V", "Rh", "Rh", "Rh"], "cartesian_positions_angstrom": [[-4.608, 2.666, -13.664], [-2.433, 1.35, -13.787], [-4.562, -0.119, -13.792], [-2.226, -1.225, -13.777], [-1.534, 2.662, -12.068], [-4.22, 1.112, -11.319], [-1.532, 0.432, -11.319], [-3.466, -1.557, -11.313], [-1.523, 4.105, -9.738], [-0.296, 1.925, -9.738], [-2.796, 1.95, -9.738], [-0.006, 1.774, -7.874], [-3.072, 1.778, -7.874], [-1.536, 4.432, -7.874], [-4.608, 0.888, -7.244], [-1.539, 0.88, -7.243], [-3.08, -1.774, -7.244], [-1.538, 0.884, -5.353], [-3.078, -1.774, -5.353], [-4.611, 0.889, -5.353], [-4.615, -0.888, -4.721], [-1.538, 4.438, -4.721], [-3.075, 1.776, -4.721], [-4.614, -0.888, -2.836], [-1.538, 4.44, -2.836], [-3.076, 1.776, -2.836], [-3.076, 0.0, -2.205], [0.0, 0.0, -2.205], [-1.538, 2.664, -2.205], [-3.076, 0.0, -0.312], [0.0, 0.0, -0.312], [-1.538, 2.664, -0.312], [-4.614, -0.888, 0.312], [-1.538, 4.44, 0.312], [-3.076, 1.776, 0.312], [-4.614, -0.888, 2.199], [-1.538, 4.44, 2.199], [-3.076, 1.776, 2.199], [-1.538, 0.888, 2.83], [-3.076, -1.776, 2.83], [-4.614, 0.888, 2.83], [-1.54, 0.89, 4.727], [-3.072, -1.774, 4.728], [-4.613, 0.885, 4.727], [-4.613, -0.895, 5.35], [-1.531, 4.444, 5.349], [-3.082, 1.779, 5.349], [-1.527, 4.451, 7.242], [-3.087, 1.784, 7.242], [-4.613, -0.897, 7.245], [-1.539, 2.667, 7.844], [-3.076, 0.004, 7.851], [-4.611, 2.667, 7.912], [-1.538, 2.675, 9.705], [-3.071, 0.003, 9.72], [-4.601, 2.673, 9.901], [-1.578, 4.417, 10.38], [-2.997, 1.741, 10.431], [-0.012, 1.859, 10.426], [-0.106, 5.214, 12.394], [-2.384, 1.441, 12.721], [-4.475, -0.252, 12.703], [-2.266, 3.866, 12.745], [-1.293, -0.383, 14.624], [-3.582, -1.818, 14.763], [-3.655, 0.858, 14.955], [-1.263, 2.251, 14.938], [-2.924, -0.412, 16.983], [-0.633, 3.631, 17.023], [-0.624, 0.941, 16.968], [-2.929, 2.292, 17.064], [-4.426, 2.252, 19.252], [-2.138, 0.922, 19.189], [-2.11, 3.594, 19.225], [-4.432, -0.432, 19.178], [-1.367, 2.258, 21.326], [-3.637, -1.758, 21.39], [-3.717, 0.903, 21.371], [-1.37, -0.355, 21.398]]}, "structure_relaxed_in_r2scan": {"lattice_angstrom": [[0.0, 5.327, 0.0], [-4.614, -2.664, 0.0], [1.72, 2.297, 37.313]], "species": ["V", "Rh", "Rh", "Rh", "Si", "Rh", "Rh", "Rh", "Si", "Si", "Si", "C", "C", "C", "Si", "Si", "Si", "C", "C", "C", "Si", "Si", "Si", "C", "C", "C", "Si", "Si", "Si", "C", "C", "C", "Si", "Si", "Si", "C", "C", "C", "Si", "Si", "Si", "C", "C", "C", "Si", "Si", "Si", "C", "C", "C", "Si", "Si", "Si", "C", "C", "C", "Si", "Si", "Si", "V", "Rh", "Rh", "Si", "Rh", "Rh", "Rh", "V", "V", "Rh", "Rh", "Rh", "V", "Rh", "Rh", "Rh", "V", "Rh", "Rh", "Rh"], "cartesian_positions_angstrom": [[-4.608, 2.674, -13.69], [-2.464, 1.37, -13.788], [-4.554, -0.157, -13.792], [-2.191, -1.2, -13.779], [-1.535, 2.665, -12.091], [-4.222, 1.11, -11.302], [-1.543, 0.439, -11.301], [-3.462, -1.544, -11.301], [-1.518, 4.096, -9.736], [-0.308, 1.933, -9.736], [-2.786, 1.965, -9.737], [-0.008, 1.778, -7.87], [-3.07, 1.782, -7.871], [-1.535, 4.433, -7.87], [-4.61, 0.89, -7.243], [-1.539, 0.885, -7.243], [-3.078, -1.772, -7.243], [-1.538, 0.885, -5.348], [-3.078, -1.774, -5.349], [-4.61, 0.889, -5.348], [-4.614, -0.887, -4.723], [-1.538, 4.439, -4.723], [-3.075, 1.777, -4.723], [-4.614, -0.888, -2.836], [-1.538, 4.44, -2.836], [-3.076, 1.776, -2.836], [-3.076, 0.0, -2.205], [0.0, 0.0, -2.205], [-1.538, 2.664, -2.205], [-3.076, 0.0, -0.312], [0.0, 0.0, -0.312], [-1.538, 2.664, -0.312], [-4.614, -0.888, 0.312], [-1.538, 4.44, 0.312], [-3.076, 1.776, 0.312], [-4.614, -0.888, 2.199], [-1.538, 4.44, 2.199], [-3.076, 1.776, 2.199], [-1.538, 0.888, 2.83], [-3.076, -1.776, 2.83], [-4.614, 0.888, 2.83], [-1.544, 0.879, 4.725], [-3.076, -1.786, 4.726], [-4.617, 0.873, 4.725], [-4.617, -0.908, 5.351], [-1.534, 4.432, 5.349], [-3.087, 1.766, 5.35], [-1.532, 4.424, 7.238], [-3.093, 1.759, 7.241], [-4.62, -0.921, 7.243], [-1.548, 2.641, 7.848], [-3.081, -0.025, 7.85], [-4.618, 2.641, 7.915], [-1.556, 2.635, 9.704], [-3.079, -0.042, 9.712], [-4.612, 2.634, 9.912], [-1.593, 4.372, 10.372], [-3.007, 1.683, 10.454], [-0.028, 1.833, 10.437], [-0.105, 5.201, 12.343], [-2.327, 1.475, 12.737], [-4.42, -0.187, 12.68], [-2.275, 3.893, 12.754], [-1.278, -0.328, 14.621], [-3.607, -1.737, 14.764], [-3.636, 0.924, 14.935], [-1.212, 2.316, 14.905], [-2.914, -0.346, 16.965], [-0.603, 3.679, 17.009], [-0.605, 0.989, 16.952], [-2.904, 2.353, 17.036], [-4.404, 2.307, 19.227], [-2.125, 0.98, 19.169], [-2.086, 3.651, 19.207], [-4.416, -0.383, 19.158], [-1.358, 2.304, 21.322], [-3.618, -1.712, 21.367], [-3.718, 0.955, 21.342], [-1.355, -0.294, 21.373]]}}], "notes_on_the_results": {"notes": ["the search could add or remove atoms at the chemical potentials given, as if from a reservoir, and the interface energy includes what that gained; had the two crystals been their only source, with pure elements left over, the same cells would give 1.24 J/m², or less if those elements reacted in turn"]}, "run_times": ["structure search with the learned potential PET-MAD, 2 runs (79 to 127 atoms): 473 to 1,142 s each on 16 vCPUs (AMD EPYC).", "r²SCAN relaxation in our DFT code (79 atoms): 180 s on 16 vCPUs (AMD EPYC).", "r²SCAN single point in our DFT code (79 atoms): 272 s on 16 vCPUs (AMD EPYC)."]}